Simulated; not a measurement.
{"formula": "PdSe2", "space_group": "Pbca", "property": "the optical frequencies, with the atoms that move in each", "method": {"name": "lattice dynamics at Γ, starting from the crystal as relaxed in PBE", "program": "our DFT code", "run_in": "PBE", "as_run": ["Our DFT code calculated the vibrations at Γ by perturbation theory in PBE, for the relaxed crystal."], "in_general": "The harmonic frequencies at the zone centre of the primitive cell are calculated in the ground state's own method and magnetic order, for a metal or an insulator. They leave out the longitudinal shift, anharmonicity and the rest of the zone, so they can't show that a crystal is stable. Against 15 or more crystals' measurements, r²SCAN's and HSE06's highest frequency was typically 2 or 3% off, more if soft. Our DFT code gives the force constants, or VASP the forces on displaced atoms, from which our own scripts take them. The scripts impose the crystal's symmetry and the acoustic sum rule, and find the modes."}, "notes": ["Our DFT code calculated the vibrations at Γ by perturbation theory in PBE, for the relaxed crystal."], "caution": "Some of these results are doubtful; see the notes after them.", "structure": {"cell": {"a": 5.777, "b": 5.932, "c": 8.709}, "sites": [["Pd", "4a", 0, 0, 0], ["Se", "8c", 0.1114, 0.1197, 0.4154]], "relaxed_in": "PBE", "starting_structure": "a measured one from the Crystallography Open Database"}, "values": {"lowest_optical_vibration_at_Γ_in_cm⁻¹": 12, "highest_vibration_at_Γ_without_the_longitudinal_shift_in_cm⁻¹": 253}, "notes_on_the_results": {"notes": ["Optical vibrations at Γ in cm⁻¹, each with the element that has the largest share of its kinetic energy: 12 (59% Se), 16 (59% Se), 20 (50% Pd), 78 (86% Pd), 80 (92% Pd), 94 (92% Se), 94 (97% Se), 116 (63% Se), 117 (61% Se), 125 (57% Pd), 128 (50% Se), 129 (54% Se), 130 (54% Se), 139 (100% Se), 140 (100% Se), 140 (100% Se), 141 (100% Se), 195 (100% Se), 196 (100% Se), 204 (63% Pd), 204 (63% Pd), 214 (100% Se), 215 (100% Se), 215 (65% Pd), 216 (65% Pd), 239 (58% Pd), 240 (58% Pd), 242 (100% Se), 243 (100% Se), 245 (56% Pd), 245 (56% Pd), 253 (100% Se), 253 (100% Se). In a polar crystal these are the transverse frequencies.", "The lowest frequency is too near zero to tell whether the crystal would distort, since for such a vibration a real one under 20 cm⁻¹ can't be told from an imaginary one.", "Each element's frequency in cm⁻¹, if one of its atoms moved in every primitive cell, all in step, with the other atoms held, as a root mean square over sites and directions: Pd 158 and Se 174. The root mean square of all the frequencies at Γ, with the three acoustic ones as zero, is 169 cm⁻¹."], "on_the_method": {"caveats": ["The lowest frequency is too near zero to tell whether the crystal would distort, since for such a vibration a real one under 20 cm⁻¹ can't be told from an imaginary one."]}}, "run_times": {"this_calculation": ["Our DFT code, PBE DFPT Γ-point phonons with their ground state, 2 runs (12 atoms): 97 s (72 k-points) and 21 min (294 k-points) on 16 vCPUs."]}}